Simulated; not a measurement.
{"formula": "WMo2S6", "space_group": "P3m1", "property": "electric field gradients and quadrupole couplings", "method": {"name": "r²SCAN+rVV10", "program": "dft", "known_error": "In our tests on 74 crystals, 83 quadrupole couplings of various elements lay typically 10% from the measured ones, and within 25% four times in five, though small ones can be far off."}, "notes": ["The gradients are for atoms at rest. Vzz is the tensor's principal value of largest size. A coupling is the size of eQVzz/h, for the isotope's tabulated quadrupole moment Q (Stone, IAEA, INDC(NDS)-0833, 2021). A site's number counts its element's sites in the structure's order.", "Spin–orbit coupling is left out, which can move the gradients at and beside W. In our tests it moved some heavy elements' by next to nothing, and Bi's in Bi₂Se₃ by over half.", "We haven't compared a gradient at W with measurement, so the known error doesn't cover it."], "caution": "The crystal's structure or ground state is in some doubt; see the notes after the results.", "values": {"sites": {"W": {"Vzz_1e21_V_per_m2": -17.6, "asymmetry": 0.0}, "Mo1": {"Vzz_1e21_V_per_m2": -7.73, "asymmetry": 0.0, "isotope": "95Mo", "quadrupole_coupling_size_MHz": 4.11, "highest_NQR_line_MHz": 1.23}, "Mo2": {"Vzz_1e21_V_per_m2": -7.8, "asymmetry": 0.0, "isotope": "95Mo", "quadrupole_coupling_size_MHz": 4.15, "highest_NQR_line_MHz": 1.24}, "S1": {"Vzz_1e21_V_per_m2": -5.49, "asymmetry": 0.0, "Vzz_axis": "along c", "isotope": "33S", "quadrupole_coupling_size_MHz": 9.21, "highest_NQR_line_MHz": 4.6}, "S2": {"Vzz_1e21_V_per_m2": -5.51, "asymmetry": 0.0, "Vzz_axis": "along c", "isotope": "33S", "quadrupole_coupling_size_MHz": 9.25, "highest_NQR_line_MHz": 4.63}, "S3": {"Vzz_1e21_V_per_m2": -4.85, "asymmetry": 0.0, "Vzz_axis": "along c", "isotope": "33S", "quadrupole_coupling_size_MHz": 8.14, "highest_NQR_line_MHz": 4.07}, "S4": {"Vzz_1e21_V_per_m2": -5.69, "asymmetry": 0.0, "Vzz_axis": "along c", "isotope": "33S", "quadrupole_coupling_size_MHz": 9.54, "highest_NQR_line_MHz": 4.77}, "S5": {"Vzz_1e21_V_per_m2": -5.49, "asymmetry": 0.0, "Vzz_axis": "along c", "isotope": "33S", "quadrupole_coupling_size_MHz": 9.2, "highest_NQR_line_MHz": 4.6}, "S6": {"Vzz_1e21_V_per_m2": -4.68, "asymmetry": 0.0, "Vzz_axis": "along c", "isotope": "33S", "quadrupole_coupling_size_MHz": 7.86, "highest_NQR_line_MHz": 3.93}}}, "structure": {"cell": {"a": 3.171, "c": 19.266}, "sites": [["W", "1a", 0, 0, 0], ["Mo", "1a", 0, 0, 0.3538], ["Mo", "1b", "1/3", "2/3", 0.6765], ["S", "1a", 0, 0, 0.5958], ["S", "1a", 0, 0, 0.7573], ["S", "1b", "1/3", "2/3", 0.0811], ["S", "1b", "1/3", "2/3", 0.273], ["S", "1b", "1/3", "2/3", 0.4346], ["S", "1b", "1/3", "2/3", 0.9189]], "relaxed_in": "r²SCAN+rVV10", "starting_structure": "a calculated one from the Alexandria database"}, "ground_state": {"method": "r²SCAN+rVV10", "program": "dft", "energy_above_hull_meV_per_atom": 8, "magnetic_order": "none"}, "notes_on_the_results": {"notes": ["By Löwdin's projections, S1's p orbital along the axis of Vzz holds 1.55 electrons, and the two across it 1.38 each on average; S2's p orbital along the axis of Vzz holds 1.55 electrons, and the two across it 1.38 each on average; S4's p orbital along the axis of Vzz holds 1.56 electrons, and the two across it 1.38 each on average. These counts move charge from anions to cations, so they compare only between sites with like neighbours, and to about 0.03 electron. In our tests an imbalance of under 0.2 electron followed the gradient poorly.", "The remaining notes are on the crystal's structure and ground state.", "At its size, the gap in r²SCAN+rVV10 is typically 20 to 40% too narrow, by our tests, and can be under half the real one."]}, "run_times": {"this_property": ["r²SCAN+rVV10 single point with electric field gradients (9 atoms, 288 k-points): 17 s on 4 vCPUs (AMD EPYC).", "r²SCAN+rVV10 single point (9 atoms, 288 k-points): 25 s on 4 vCPUs (AMD EPYC).", "Together these used 2.8 vCPU-minutes."]}}